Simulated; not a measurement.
{"material": "amorphous Al₂O₃", "defect": "holes trapped by the film itself, singly and as a closed-shell pair", "method": "These results are calculated by density functional theory, in the hybrid HSE06 unless a key names another functional. The film is modelled by 6 periodic cells, with no surface, which were chosen from 8 for a low energy and a wide gap. First the learned potential PET-MAD-S 1.6 quenched them from the melt at about 60 K/ps, with springs to keep hot anions from pairing. r²SCAN then aged each by keeping whichever of over 100 local disturbances lowered it, and r²SCAN+rVV10 relaxed it to zero stress. Plain r²SCAN then relaxed its atoms once more. Each site is one cell, with the deepest trap that was found in it at each charge. A pair can lie elsewhere than a single carrier, or switch several bonds, so U needn't be one trap's. Our plane-wave PAW DFT code relaxed each charge at fixed volume and spin, first in r²SCAN (500 eV) from distorted starts and from the neighbouring charges' structures, and then in HSE06 (450 eV) from the best of those, at the k-point (¼, ¼, ¼), with Γ too for the band edges. Spin–orbit coupling and zero-point motion are left out. Charged cells have Kumagai and Oba's correction, and vertical levels that of Gake et al., both in our own code, with the film's dielectric constants from perturbation theory in r²SCAN, at Γ in one to three of its cells.", "known_error": "In our tests, mostly on vacancies, H and main-group guests in oxides and nitrides, a site's thermodynamic level in HSE06 moved by 0.05 eV in VASP at the same structures (root mean square), by 0.2 in a cell four times as large, and by 0.2 with 60% more starts, which moved a mean of six sites by 0.1. Most hardly moved, and a few by 1 eV or more. Those starts moved HSE06's vertical levels by 0.4 eV, and formation energies in both HSE06 and r²SCAN by 0.2, apart from two sites in Si₃N₄. Where we compared them, HSE06's gaps of such cells lay from about 1.5 eV under measured ones (SiO₂ and AlN) to about 1 over (Nb₂O₅), so whether a level near an edge is in a real film's gap isn't settled.", "check_against_measurements": "In HSE06, eleven vertical levels in amorphous oxides were 0.9 eV from measured absorption, photoemission and detrapping energies (root mean square), which misses our bar of 0.6, though an absorption also has the attraction that these leave out. The error in a change was 1.2 eV, against 2.1 for predicting none. HSE06's thermodynamic levels in two silicate glasses failed against redox potentials in melts: under 80% of pairs were in order, and changes were worse than predicting none. A melt compensates each charge and these cells don't, and the errors follow the defect's charge, by about 1 eV for each unit.", "definitions": "A level is the Fermi level at which two relaxed charges are equal in energy, whatever barrier lies between them. A vertical level keeps the atoms of its first charge, and has no attraction between electron and hole. Each method's edges are its own highest filled and lowest empty levels of the same cell with nothing added. They can be tail states, and they and the film's own traps can lie on the miscoordinated atoms that a fast quench leaves. U is the level at which a charge gains an electron less that at which it loses one. A carrier counts as spread if under about half of it lies in a sphere of 15 atoms' volume. So small a cell can't hold a shallow, hydrogen-like state. A state with no unpaired electron is spin-restricted. Each method has its own state of each charge, which is the lowest that it found, except that one with a spread carrier has to be 0.7 eV lower to count. Charges that weren't tried can be lower, as the film itself can trap further carriers. A bond is any contact within 0.45 Å of the covalent radii's sum that no third atom bridges at over 80°. An atom's spin or share is that in its Voronoi cell.", "charges_tried": ["+2", "+1", "0"], "site": "1 of 6", "the_host_cells_atoms_by_number_of_bonds_in_r2scan": {"Al": {"4": 16, "5": 25, "6": 3}, "O": {"3": 57, "4": 9}}, "structure_before_relaxing_made_from_the_r2scan_host": {"lattice_angstrom": [[10.449, 0.259, -0.019], [0.262, 10.756, 0.165], [-0.018, 0.166, 10.526]], "positions_angstrom": {"Al1": [6.58, 10.98, 6.12], "Al2": [1.52, 3.31, 2.31], "Al3": [10.37, 10.93, 10.51], "Al4": [8.77, 9.14, 6.63], "Al5": [0.96, 8.06, 4.69], "Al6": [7.98, 6.15, 5.68], "Al7": [7.41, 5.79, 0.95], "Al8": [1.61, 1.05, 4.25], "Al9": [8.69, 9.91, 3.99], "Al10": [6.87, 8.11, 9.58], "Al11": [3.22, 6.97, 6.41], "Al12": [0.59, 3.12, 9.96], "Al13": [7.49, 10.69, 8.89], "Al14": [1.97, 8.17, 0.34], "Al15": [7.81, 3.78, 6.49], "Al16": [9.69, 1.61, 2.25], "Al17": [3.84, 7.44, 8.91], "Al18": [6.01, 8.2, 6.85], "Al19": [8.77, 5.45, 8.91], "Al20": [4.64, 2.1, 4.0], "Al21": [2.36, 0.94, 8.54], "Al22": [9.95, 7.95, 9.27], "Al23": [9.3, 7.01, 3.03], "Al24": [0.28, 5.63, 0.72], "Al25": [6.92, 1.86, 1.5], "Al26": [3.53, 3.02, 10.41], "Al27": [8.29, 2.46, 8.82], "Al28": [2.07, 0.73, 1.0], "Al29": [0.48, 2.52, 6.94], "Al30": [1.43, 8.69, 7.69], "Al31": [2.34, 6.33, 3.1], "Al32": [4.79, 7.46, 1.51], "Al33": [3.37, 9.71, 3.6], "Al34": [5.03, 2.28, 7.23], "Al35": [3.55, 10.23, 6.75], "Al36": [7.92, 4.07, 3.42], "Al37": [2.69, 4.0, 5.0], "Al38": [4.94, 5.2, 5.42], "Al39": [5.03, 4.35, 2.28], "Al40": [3.0, 4.25, 7.91], "Al41": [9.11, 1.53, 5.36], "Al42": [6.05, 3.78, 9.64], "Al43": [5.94, 10.16, 3.1], "Al44": [8.3, 9.64, 1.15], "O45": [1.94, 4.58, 3.37], "O46": [7.37, 9.26, 7.85], "O47": [2.87, 2.28, 4.47], "O48": [5.61, 1.81, 5.51], "O49": [8.24, 3.07, 4.85], "O50": [7.26, 5.09, 9.97], "O51": [0.45, 1.38, 5.6], "O52": [5.01, 6.96, 5.99], "O53": [10.07, 8.86, 7.75], "O54": [2.48, 8.13, 3.67], "O55": [6.75, 4.95, 2.36], "O56": [8.8, 0.74, 9.12], "O57": [8.7, 5.3, 7.07], "O58": [3.09, 5.77, 5.11], "O59": [8.58, 5.74, 4.06], "O60": [0.42, 1.44, 0.49], "O61": [3.13, 1.2, 10.1], "O62": [4.38, 0.35, 3.52], "O63": [6.9, 3.4, 7.97], "O64": [2.2, 10.81, 2.81], "O65": [1.96, 10.34, 7.85], "O66": [0.55, 2.14, 3.14], "O67": [9.4, 3.76, 9.33], "O68": [7.03, 10.84, 1.94], "O69": [7.63, 7.79, 6.01], "O70": [8.44, 10.92, 6.26], "O71": [6.68, 4.94, 5.61], "O72": [0.93, 1.95, 8.52], "O73": [2.21, 3.86, 9.5], "O74": [0.57, 3.97, 1.0], "O75": [9.1, 6.2, 1.45], "O76": [1.55, 7.63, 6.25], "O77": [3.39, 8.48, 7.52], "O78": [3.28, 6.01, 8.01], "O79": [5.64, 2.51, 2.51], "O80": [9.16, 0.23, 1.28], "O81": [1.66, 3.81, 6.61], "O82": [7.11, 9.7, 10.31], "O83": [8.29, 7.22, 9.16], "O84": [4.59, 4.06, 4.02], "O85": [6.38, 7.2, 0.72], "O86": [4.09, 6.06, 2.31], "O87": [1.51, 6.75, 1.33], "O88": [4.86, 3.98, 0.5], "O89": [5.26, 9.76, 6.36], "O90": [4.51, 3.19, 8.81], "O91": [9.11, 2.58, 7.05], "O92": [0.46, 6.75, 3.66], "O93": [5.56, 7.6, 8.55], "O94": [9.7, 9.16, 10.57], "O95": [8.35, 2.8, 2.16], "O96": [4.81, 8.87, 2.59], "O97": [3.57, 1.15, 7.28], "O98": [8.56, 8.64, 2.68], "O99": [4.19, 3.9, 6.51], "O100": [6.98, 2.36, 10.28], "O101": [3.71, 7.99, 10.61], "O102": [1.62, 10.07, 10.91], "O103": [6.21, 0.95, 7.76], "O104": [2.65, 10.26, 5.2], "O105": [9.19, 0.72, 3.74], "O106": [2.79, 2.45, 1.48], "O107": [7.01, 10.05, 4.48], "O108": [9.82, 9.03, 5.05], "O109": [10.35, 6.18, 9.54], "O110": [1.44, 7.9, 9.27]}}, "gap_in_hse06_ev": 5.67, "gap_in_r2scan_ev": 4.57, "levels": [{"charges": "+2/+1", "above_valence_edge_in_hse06_ev": 0.7, "below_conduction_edge_in_hse06_ev": 4.97, "above_valence_edge_in_r2scan_ev": -0.47}, {"charges": "+1/0", "above_valence_edge_in_hse06_ev": 0.52, "below_conduction_edge_in_hse06_ev": 5.15, "above_valence_edge_in_r2scan_ev": -0.19}, {"charges": "+2/0", "above_valence_edge_in_hse06_ev": 0.61, "below_conduction_edge_in_hse06_ev": 5.06, "above_valence_edge_in_r2scan_ev": -0.33}], "vertical_levels": [{"from_charge": "+2", "to_charge": "+1", "above_valence_edge_in_hse06_ev": 5.61, "below_conduction_edge_in_hse06_ev": 0.06}, {"from_charge": "+1", "to_charge": "0", "above_valence_edge_in_hse06_ev": 2.44, "below_conduction_edge_in_hse06_ev": 3.23}], "u_by_charge_in_hse06_ev": {"+1": -0.18}, "states_in_hse06": [{"charge": "+2", "unpaired_electrons": 0, "carriers": "bound", "lowest_of_the_charges_tried_at_fermi_levels": "below 0.61 eV", "correction_included_in_hse06_ev": 0.83, "new_bonds_between_anions": ["O79–O88 at 1.47 Å"], "trapped_pairs": [{"what": "two holes, in a new bond", "mainly_on": [{"atom": "O79", "bonds": "O at 1.48, Al at 1.88 Å"}, {"atom": "O88", "bonds": "O at 1.48, Al at 1.86, Al at 2.01, Al at 2.31 Å"}]}], "other_minima": [{"uncorrected_energy_over_this_in_hse06_ev": 0.67, "unpaired_electrons": 0}], "unpaired_electrons_tried_in_either_method": [0], "starts": {"HSE06": 2, "r²SCAN": 16}, "largest_force_ev_per_angstrom": 0.013, "relaxed_positions_of_atoms_that_moved_over_0.15_angstrom": {"Al20": [4.48, 2.12, 4.27], "Al25": [7.2, 1.72, 1.29], "Al26": [3.61, 2.79, 10.44], "Al27": [8.48, 2.39, 8.71], "Al31": [2.22, 6.43, 2.94], "Al34": [5.07, 2.21, 7.39], "Al37": [2.33, 4.07, 4.99], "Al38": [4.93, 5.05, 5.59], "Al39": [5.04, 4.67, 2.46], "Al42": [6.32, 3.63, 9.55], "O47": [2.75, 2.39, 4.58], "O56": [8.93, 0.67, 8.98], "O58": [3.16, 5.58, 5.27], "O62": [4.35, 0.54, 3.47], "O73": [2.36, 3.75, 9.5], "O79": [5.54, 2.47, 1.71], "O80": [8.96, 0.41, 1.16], "O84": [4.79, 3.91, 4.0], "O88": [5.05, 3.62, 0.92], "O90": [4.78, 2.97, 9.11], "O99": [4.28, 3.82, 6.79], "O100": [7.28, 2.27, 10.14]}}, {"charge": "+1", "unpaired_electrons": 1, "carriers": "bound", "correction_included_in_hse06_ev": 0.23, "atoms_with_most_spin": [{"atom": "O103", "spin": 0.74, "bonds": "Al at 1.80, Al at 1.93 Å"}, {"atom": "O63", "spin": 0.21, "bonds": "Al at 1.81, Al at 1.90, Al at 2.02, Al at 2.21 Å"}], "other_minima": [{"uncorrected_energy_over_this_in_hse06_ev": 0.1, "unpaired_electrons": 1}, {"uncorrected_energy_over_this_in_hse06_ev": 0.16, "unpaired_electrons": 1}], "unpaired_electrons_tried_in_either_method": [1], "starts": {"HSE06": 6, "r²SCAN": 9}, "largest_force_ev_per_angstrom": 0.031, "relaxed_positions_of_atoms_that_moved_over_0.15_angstrom": {"Al1": [6.57, 10.93, 5.88], "O63": [6.88, 3.18, 7.92], "O103": [6.18, 1.03, 7.94]}}, {"charge": "0", "unpaired_electrons": 0, "lowest_of_the_charges_tried_at_fermi_levels": "above 0.61 eV", "unpaired_electrons_tried_in_either_method": [0], "starts": {"HSE06": 2, "r²SCAN": 3}, "largest_force_ev_per_angstrom": 0.013}]}